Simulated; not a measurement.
{"formula": "Ba2CaIn2As4", "space_group": "C2/m", "property": "phonon spectrum", "method": {"name": "harmonic phonons by finite displacements in r²SCAN+rVV10", "program": "The DFT code for the forces and phonopy 4.13 for the interpolation, with our own scripts for the force constants and sums", "known_error": "In our tests of r²SCAN on insulators without moments, the highest optical frequency at Γ, without any longitudinal shift, was typically 1.3% from the measured one (91 crystals) and the entropy at 298 K 1.2% (62), with nine in ten within about 6 and 4%, but one soft polar mode was 30% too low."}, "notes": ["The force constants are from frozen waves at 6 distinct wavevectors, on a superlattice that is at least 8 Å across.", "The LO–TO splitting is from Born charges and ε∞ found by perturbation theory with r²SCAN.", "The optical frequencies at Γ are without the shift of the longitudinal modes.", "On a superlattice under 10 Å across the displacements may be off by 5% or more, since it has few of the long waves on which they rest.", "The sums over the modes are given whether or not the crystal survives to each temperature, and leave out anharmonicity and thermal expansion.", "An instability between the calculated wavevectors could be missed, as could a weak one to a uniform strain.", "The Debye temperature is that of a Debye spectrum with the same mean frequency, and can lie far from the usual one, which rests on the sound waves.", "The dispersion's lines are in the reciprocal axes of the conventional cell, and run from Γ up to the wave that doubles the primitive cell. A point with * is interpolated, which is least sure for the lowest branches, and can make a real mode imaginary. At ζ = 0 the longitudinal modes have their shift for that direction. On a superlattice under 10 Å across, a low mode with * can be off by half or more, as one was in our test of HfVGe.", "Wavevectors q are in the reciprocal axes of the conventional cell."], "caution": "The crystal's structure or ground state is in some doubt; see the notes after the results.", "structure": {"cell": {"a": 16.334, "b": 4.285, "c": 7.789, "beta": 108.65}, "sites": [["Ba", "4i", 0.1224, 0, 0.5502], ["Ca", "2a", 0, 0, 0], ["In", "4i", 0.3339, 0, 0.0109], ["As", "4i", 0.2136, 0, 0.2073], ["As", "4i", 0.4827, 0, 0.2579]], "relaxed_in": "r²SCAN+rVV10", "starting_structure": "a calculated one from the Alexandria database"}, "values": {"has_imaginary_modes": false, "highest_frequency_cm-1": 246, "optical_frequencies_at_gamma_cm-1": [54, 54, 64, 70, 73, 73, 80, 85, 89, 100, 107, 115, 119, 127, 145, 150, 171, 176, 177, 180, 189, 196, 226, 229], "highest_longitudinal_frequency_at_gamma_cm-1": 246, "frequencies_at_zone_boundary_cm-1": {"q = (0, 0, 1/2)": [30, 37, 39, 49, 51, 61, 68, 72, 74, 78, 92, 94, 98, 111, 118, 122, 122, 141, 152, 172, 176, 179, 184, 189, 198, 224, 245], "q = (1, 0, 1/2)": [38, 41, 52, 55, 61, 61, 61, 64, 72, 76, 85, 97, 98, 110, 122, 128, 130, 145, 148, 173, 173, 174, 188, 189, 206, 214, 241], "q = (1, 0, 0)": [41, 42, 44, 45, 61, 64, 68, 69, 77, 80, 85, 87, 102, 103, 118, 130, 131, 144, 160, 172, 173, 175, 179, 189, 206, 225, 239], "q = (1/2, 1/2, 1/2)": [55, 59, 60, 63, 70, 72, 74, 82, 83, 83, 99, 109, 113, 116, 119, 125, 126, 145, 152, 178, 179, 182, 185, 192, 194, 219, 222], "q = (1/2, 1/2, 0)": [57, 59, 66, 68, 71, 72, 77, 82, 82, 85, 91, 102, 105, 114, 124, 127, 128, 144, 157, 178, 179, 183, 189, 192, 193, 212, 232]}, "dispersion_cm-1": {"(ζ, 0, 0)": {"ζ = 0": [0, 0, 0, 54, 56, 64, 70, 73, 73, 85, 89, 89, 100, 107, 119, 127, 141, 145, 154, 171, 176, 177, 181, 189, 207, 226, 239], "ζ = 1/2*": [23, 24, 36, 52, 56, 64, 70, 70, 75, 83, 84, 93, 102, 105, 118, 126, 139, 143, 158, 172, 175, 175, 180, 189, 207, 226, 239], "ζ = 1": [41, 42, 44, 45, 61, 64, 68, 69, 77, 80, 85, 87, 102, 103, 118, 130, 131, 144, 160, 172, 173, 175, 179, 189, 206, 225, 239]}, "(0, ζ, 0)": {"ζ = 0": [0, 0, 0, 54, 54, 66, 70, 73, 73, 81, 85, 89, 107, 107, 115, 119, 127, 145, 150, 176, 177, 180, 184, 196, 216, 226, 229], "ζ = 1/2*": [56, 60, 65, 70, 71, 73, 76, 79, 83, 85, 94, 102, 104, 114, 123, 127, 129, 144, 156, 177, 179, 184, 188, 192, 192, 212, 232], "ζ = 1": [41, 42, 44, 45, 61, 64, 68, 69, 77, 80, 85, 87, 102, 103, 118, 130, 131, 144, 160, 172, 173, 175, 179, 189, 206, 225, 239]}, "(0, 0, ζ)": {"ζ = 0": [0, 0, 0, 54, 54, 64, 70, 73, 73, 84, 85, 89, 100, 115, 119, 127, 128, 145, 150, 171, 176, 177, 181, 189, 196, 226, 244], "ζ = 1/4*": [20, 21, 40, 50, 53, 63, 66, 70, 74, 74, 91, 97, 98, 116, 121, 121, 125, 143, 151, 171, 176, 178, 183, 189, 197, 225, 244], "ζ = 1/2": [30, 37, 39, 49, 51, 61, 68, 72, 74, 78, 92, 94, 98, 111, 118, 122, 122, 141, 152, 172, 176, 179, 184, 189, 198, 224, 245]}}, "density_of_states": {"bin_width_cm-1": 20, "percent_of_modes": [0, 2, 10, 19, 12, 9, 12, 6, 8, 13, 3, 5, 0]}, "mean_frequency_cm-1": 122, "mean_frequency_by_element_cm-1": {"Ba": 77, "Ca": 164, "In": 116, "As": 136}, "debye_temperature_of_the_mean_frequency_K": 233, "widest_gap_cm-1": 10, "branch_groups": [{"branches": 19, "range_cm-1": [0, 160], "kinetic_energy_percent": {"As": 40, "Ba": 31, "In": 22}}, {"branches": 8, "range_cm-1": [170, 246], "kinetic_energy_percent": {"As": 55, "In": 23, "Ca": 22}}], "zero_point_energy_meV_per_atom": 22.6, "vibrational_free_energy_meV_per_atom": {"50 K": 21, "100 K": 15, "200 K": -11, "298 K": -49, "600 K": -209, "1000 K": -481}, "vibrational_entropy_J_per_K_mol_atoms": {"50 K": 6.6, "100 K": 17.3, "200 K": 32.1, "298 K": 41.6, "600 K": 58.7, "1000 K": 71.4}, "isochoric_heat_capacity_J_per_K_mol_atoms": {"50 K": 11.3, "100 K": 19.1, "200 K": 23.2, "298 K": 24.1, "600 K": 24.7, "1000 K": 24.9}, "isochoric_specific_heat_at_298_K_J_per_g_K": 0.257, "mean_on_site_force_constant_N_per_m": {"Ba": 53, "Ca": 69, "In": 116, "As": 93}, "rms_displacement_along_one_axis_at_298_K_Å": {"Ba": 0.113, "Ca": 0.111, "In": 0.107, "As": 0.104}, "rms_displacement_along_one_axis_at_0_K_Å": {"Ba": 0.042, "Ca": 0.054, "In": 0.041, "As": 0.045}, "rms_displacement_by_axis_at_298_K_Å": {"Ba": {"a": 0.113, "b": 0.113, "c": 0.114}, "Ca": {"a": 0.12, "b": 0.1, "c": 0.105}, "In": {"a": 0.108, "b": 0.099, "c": 0.119}, "As": {"a": 0.111, "b": 0.099, "c": 0.106}}}, "ground_state": {"method": "r²SCAN+rVV10", "program": "dft", "energy_above_hull_meV_per_atom": 8, "magnetic_order": "none"}, "notes_on_the_results": {"notes": ["The zone's boundary is listed only where a wave doubles the cell. The softest mode there has 37% of its kinetic energy on In, 33% on As and 25% on Ba, and moves the atoms mostly along b.", "The remaining notes are on the crystal's structure and ground state.", "In r²SCAN+rVV10, a gap as narrow as this crystal's is often half the real one, or less."]}, "run_times": {"this_property": ["r²SCAN+rVV10 single point, 81 runs: from 12 s (9 atoms, 192 k-points) to 55 s (18 atoms, 96 k-points) on 16 vCPUs, summing to 44 min.", "r²SCAN DFPT permittivity and Born charges with their ground state (9 atoms, 160 k-points, further k-points of its own for the field's response): 3.1 min on 16 vCPUs (AMD EPYC).", "phonopy, phonon spectrum and thermal properties from given force constants (9 atoms): 2 s on 4 vCPUs (AMD EPYC).", "phonopy, phonon density of states from given force constants (9 atoms): 1 s on 4 vCPUs (AMD EPYC).", "phonopy, phonon dispersion from given force constants (9 atoms): 2 s on 4 vCPUs (AMD EPYC).", "Together these used 13 vCPU-hours."]}}